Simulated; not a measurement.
{"formula": "LiAuAl", "space_group": "P6_3/mmc", "property": "orbital make-up of the electronic states", "method": {"name": "r²SCAN, with Löwdin's projections of the states", "program": "our DFT code", "known_error": "In our tests on 61 crystals, our DFT code and VASP agreed within 0.05 eV on a centre and 1 point on a share nine times in ten, but another choice of orbitals often changes a share by 10 to 60% of itself, and typically moves a centre by 0.1 eV, or by 0.3 for an early metal's d and 0.7 for a metal's p."}, "notes": ["Our DFT code projects the states on free atoms' orbitals, made orthogonal by Löwdin's method, and our own script averages over energy, so counts and shares are approximate.", "A shell's centre is the mean energy of the middle 80% of its filled states, over all its element's atoms, and its marks are the means around their 10% and 90% points. Its count includes its share of the bonds, so a formally empty shell has one too.", "Energies are from the Fermi level, and states are counted down to −12 eV, or −17 for Al 3p. A shell may have gaps between its marks, so its centre is a mean and needn't be a level. Weight in a distant band can pull a mark far out, and the centre too.", "Densities of states are of both spins, and are converged to about 5%, except beside narrow peaks and in dips. Those at the Fermi level are averaged over about 0.1 eV, so beside a steep edge they take in its tail.", "The rest of the states lies in shells that aren't named, such as most elements' outer s, or in no orbital, as between the atoms. Most metals' empty p shells aren't projected on, so their neighbours' counts and shares take in part of that weight.", "These states are calculated without spin–orbit coupling, which would split Au 5d."], "caution": "The crystal's structure or ground state is in some doubt; see the notes after the results.", "values": {"filled_shells": {"Au 5d": {"electrons_per_atom": 9.6, "centre_eV": -5.51, "lower_mark_eV": -6.4, "upper_mark_eV": -4.3}, "Al 3p": {"electrons_per_atom": 2.5, "centre_eV": -3.38, "lower_mark_eV": -6.9, "upper_mark_eV": -0.5}}, "states_at_the_fermi_level_per_eV_per_atom": 0.27, "mean_states_per_eV_per_atom_in_ranges_from_the_fermi_level": {"−1.5 to 0 eV": 0.29, "−0.3 to 0 eV": 0.27, "0 to 0.3 eV": 0.26, "0 to 1.5 eV": 0.23}, "shares_at_the_fermi_level_percent": {"Al 3p": 57, "Au 5d": 9, "the rest": 34}, "states_at_the_fermi_level_per_eV_per_atom_of_its_element": {"Au 5d": 0.07, "Al 3p": 0.45}}, "structure": {"cell": {"a": 4.458, "c": 5.469}, "sites": [["Li", "2a", 0, 0, 0], ["Au", "2c", "1/3", "2/3", 0.25], ["Al", "2d", "1/3", "2/3", 0.75]], "relaxed_in": "r²SCAN", "starting_structure": "a calculated one from the Open Quantum Materials Database"}, "ground_state": {"method": "r²SCAN", "program": "our DFT code", "energy_above_hull_meV_per_atom": 0, "magnetic_order": "none"}, "notes_on_the_results": {"notes": ["Within 1.5 eV of the Fermi level the density of states, per eV and atom and averaged over about 0.1 eV, is highest (0.32) at −1.20 eV. Within 1.5 eV of the Fermi level it is lowest (0.18) at the upper end of that range.", "The remaining notes are on the crystal's structure and ground state.", "Learned potentials relaxed some other structures of this formula and put them higher, and DFT didn't calculate them, so one may still be lower."]}, "run_times": {"this_property": ["Our DFT code, r²SCAN single point with density of states (6 atoms, 567 k-points, 3,468-point k-mesh for the density of states): 22 s on 4 vCPUs (Intel Xeon)."]}}